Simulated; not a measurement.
{"subject": "A step of wet etching: the Si–N bond of Si(CH₃)(OH)₂–NHSiH₃, attacked in water by water, helped by H₃PO₄, with 3 further water molecules", "context": "The cluster is a free molecule that stands for one site of SiCN, with no lattice to hold it. The etchant is met in hot phosphoric acid. Clusters and etchants are crossed systematically, so this needn't be a workable etch, and one step's rate isn't a film's etch rate.", "cluster_smiles": "C[Si:1](O)(O)[NH:2][SiH3]", "etchant_smiles": "[OH2:3].OP(O)(O)=O", "numbered_atoms": "1 is the centre, 2 leaves it, and 3 or an atom like it attacks. Protons on N, O, S and halogens are free to move, so the names are of the starting forms.", "total_charge": 0, "method": {"search": "A learned potential (OrbMol-v2), with a correction for the solvent that we fitted to DFT, searched at random for the complexes, intermediates and saddles, with protons passing directly or by way of the other molecules. It kept only paths on which the named etchant breaks the named bond, though a water may bind the centre too, and which leave the cluster's other bonds whole. So an attack by another of the molecules, on another bond or on a capping group may be faster. Most of that search ran on a quicker network that we taught to copy the potential, which then refined the lowest. All structures are closed shells, so no path by way of radicals, or of the solid's own electrons and holes, was searched.", "structures_and_vibrations": "B3LYP-D4 in PySCF, in a C-PCM continuum of water with SMD's radii (but at least 2 Å for metals), then converged the lowest candidates, followed each saddle downhill to both its ends by relaxations in short steps, and gave the vibrations, by differences of its forces. Its basis is def2-SVP on H to F, and def2-TZVP on heavier atoms without the main groups' f functions, with diffuse functions on N, chalcogens and halogens. Every structure, vibration and energy here is from DFT or beyond. ", "energies": "Final energies are single points by PySCF, in the def2-TZVPD basis with density fitting, in SMD's continuum of water at 25 °C, with SMD18's radii for Br and I and at least 2 Å for each metal. Elements past Kr have def2's scalar-relativistic core potentials, and there is no other relativity, no spin–orbit coupling and no counterpoise correction. The second continuum is C-PCM, with 1.2 times the van der Waals radii (1.32 Å for H, and at least 2.4 Å for metals) and no surface tensions. The values in a vacuum are on the same structures. There most ions with two or more negative charges don't bind their last electrons, which only the basis holds in. CCSD(T) is a composite estimate of its basis limit in a vacuum, with ωB97M-V's solvation energy added: Hartree–Fock in quadruple zeta, MP2's correlation extrapolated from triple and quadruple zeta (both by PySCF), and Psi4's DLPNO-CCSD(T) less its local MP2 in triple zeta, with its normal cut-offs, but for a tight one on pairs and looser ones on triples. The bases are jun-cc-pV(n+d)Z for H, B to F and Al to Cl, cc-pwCVnZ for the d block, and aug-cc-pwCVnZ less its highest diffuse shell for the heavier p block, with core potentials from Cu on. The d block's outer cores and the heavier p block's d shells are correlated, and other cores are frozen. On 14 small reactions of ours, the local approximation was 0.014 eV (0.6% of their mean size) from canonical CCSD(T) on average, and at most 0.04 eV (3%), and bound every complex a little too weakly.", "charges_and_bond_orders": "Charges, Wiberg's bond orders (both in intrinsic atomic orbitals) and frontier levels are ωB97M-V's in SMD. Atoms are numbered by their lines in that point's own structure, and angles are in degrees.", "free_energies": "A free energy adds to each method's energy the zero-point and thermal terms of a rigid rotor and harmonic oscillator, with Grimme's free-rotor entropy for soft modes, at 1 mol/L. Each state is the lowest arrangement that was found for it, with no symmetry number or entropy of conformers, so values are for one bond. Changes of conformer and of hydrogen bonds, the moves of protons away from an intermediate's centre or within the reactants' and products' complexes, and a metal's uptake of water are all taken to be fast.", "barriers_and_rates": "The barrier is the largest rise in free energy along the path, from the separate reactants, their complex, or any intermediate that is reached before that rise's top. B3LYP-D4, with estimated thermal terms, judges which minima off the path are so reached. But where such a minimum seemed deep enough to raise the barrier, and its way in lay within about 30 kJ/mol of that top, ωB97M-V at 25 °C settles it for all methods. Every method's barrier is along the path that is lowest by ωB97M-V, which needn't be its own lowest. Rates are Eyring's, with no tunnelling or recrossing. The continuum is that of pure water at 25 °C at every temperature, which is a rough stand-in for a hot or concentrated bath, and its own entropy is counted in the energy. Bringing molecules together costs a gas's entropy here, so a barrier from the separate reactants probably grows too fast with temperature, by roughly 15 kJ/mol in 100 K, and these rates give no reliable activation energy."}, "known_errors": "These calculations missed their check against measurements, in every method. On 31 measured rates of molecules in water, ωB97M-V's barriers are 13 kJ/mol (17%) off on average, which is over a hundredfold in rate. It orders 49 of 53 clearly different pairs of molecules' rates rightly, but its differences are about as far off as the measured ones are large. Against 19 etch rates of Si, Ge and their compounds, each taken as one site's barrier, it's 27 kJ/mol (30%) off, and orders only 16 of 21 clear pairs rightly, so it doesn't predict selectivities. Its 22 activation energies are 30 kJ/mol (51%) too low on average. No molecule tested an oxidation, fluoride's attack on Si, or any bond of Si or Ge but Si–O, and nothing tested HfO₂, ZrO₂, a low-k film or any III–V compound but AlN. For Si–N bonds, ωB97M-V's barriers are 38 kJ/mol (40%) too low on average against six etch rates of silicon nitride, and they wrongly make it faster than silica in dilute HF. Water's own path also runs in such a bath, so a barrier above water's doesn't mean that this etchant slows the step. In our own tests, three new searches in place of the one, with an earlier and less thorough way of following them up, moved 102 barriers by 4 kJ/mol (6%) on average, 13 of them by over 10, and by at most 26. Converging and vibrating the structures again in a triple-zeta basis on every atom moved 21 smaller cases' barriers by 1.2 kJ/mol (1.4%) on average, and by at most 4. The forces leave out the grid's response. Adding it, on a finer grid, moved 34 structures' free energies by 0.3 kJ/mol on average (0.4% of a typical barrier), and by at most 3.", "separate_reactants": {"about": "The zero of every level is the cluster alone at 1 mol/L, and the etchant together with its waters at 1 mol/L, each in the continuum.", "cluster": {"centre": "Si2", "centre's_charge": 1.8, "centre's_neighbours": [{"atoms": "Si2–N5", "group": "NH(Si), which leaves", "length_ang": 1.716, "bond_order": 0.78, "charge": -1.21, "hydrogen_bonds_accepted": 0}, {"atoms": "Si2–C1", "group": "CH₃", "length_ang": 1.847, "bond_order": 0.8, "charge": -0.94, "angle_from_the_leaving_atom": 115}, {"atoms": "Si2–O3", "group": "OH", "length_ang": 1.658, "bond_order": 0.73, "charge": -0.91, "hydrogen_bonds_accepted": 0, "angle_from_the_leaving_atom": 102}, {"atoms": "Si2–O4", "group": "OH", "length_ang": 1.66, "bond_order": 0.74, "charge": -0.91, "hydrogen_bonds_accepted": 0, "angle_from_the_leaving_atom": 112}], "highest_filled_eV": -9.726, "lowest_empty_eV": 0.77, "imaginary_modes_counted_as_real_per_cm": ["8i"]}, "etchant_with_its_waters": {"molecules": "H₃PO₄ + 4 H₂O", "highest_filled_eV": -11.133}}, "mechanism": "associative: the centre takes a new group, and the bond breaks afterwards", "lowest_path_found": [{"point": "the reactants' complex", "molecules": "Si₂CH₁₀NO₂⁺ + H₂PO₄⁻ + 4 H₂O", "free_energy_at_25_C_kJ_per_mol": {"ωB97M-V": 16.5, "PBE0-D3(BJ)": 5.7, "r²SCAN-D4": 7.0, "LC-ωPBE-D3(BJ)": 10.3, "ωB97M-V in C-PCM": 17.3}, "energy_without_thermal_terms_by_ωB97M-V_kJ_per_mol": -53.0, "centre": "Si2", "centre's_charge": 1.8, "centre's_neighbours": [{"atoms": "Si2–N5", "group": "NH₂(Si), which leaves", "length_ang": 1.853, "bond_order": 0.54, "charge": -0.98, "hydrogen_bonds_accepted": 0}, {"atoms": "Si2–C1", "group": "CH₃", "length_ang": 1.832, "bond_order": 0.86, "charge": -0.93, "angle_from_the_leaving_atom": 108}, {"atoms": "Si2–O3", "group": "OH", "length_ang": 1.625, "bond_order": 0.82, "charge": -0.92, "hydrogen_bonds_accepted": 0, "angle_from_the_leaving_atom": 104}, {"atoms": "Si2–O4", "group": "OH", "length_ang": 1.624, "bond_order": 0.83, "charge": -0.93, "hydrogen_bonds_accepted": 0, "angle_from_the_leaving_atom": 105}], "imaginary_modes_counted_as_real_per_cm": ["12i"]}, {"point": "saddle 1", "what": "Between the two ends of its descents, Si2–O13 forms.", "unstable_mode_per_cm": "90i", "that_mode_mostly_changes": ["Si2–O13"], "free_energy_at_25_C_kJ_per_mol": {"ωB97M-V": 44.4, "PBE0-D3(BJ)": 44.5, "r²SCAN-D4": 40.4, "LC-ωPBE-D3(BJ)": 44.9, "ωB97M-V in C-PCM": 48.7}, "energy_without_thermal_terms_by_ωB97M-V_kJ_per_mol": -36.2, "centre": "Si2", "centre's_charge": 1.75, "centre's_neighbours": [{"atoms": "Si2–N5", "group": "NH₂(Si), which leaves", "length_ang": 1.917, "bond_order": 0.48, "charge": -0.95, "hydrogen_bonds_accepted": 0}, {"atoms": "Si2–C1", "group": "CH₃", "length_ang": 1.853, "bond_order": 0.83, "charge": -0.91, "angle_from_the_leaving_atom": 99}, {"atoms": "Si2–O3", "group": "OH", "length_ang": 1.647, "bond_order": 0.75, "charge": -0.88, "hydrogen_bonds_accepted": 1, "angle_from_the_leaving_atom": 91}, {"atoms": "Si2–O4", "group": "OH", "length_ang": 1.632, "bond_order": 0.8, "charge": -0.93, "hydrogen_bonds_accepted": 0, "angle_from_the_leaving_atom": 95}, {"atoms": "Si2–O13", "group": "OH₂", "length_ang": 2.286, "bond_order": 0.22, "charge": -0.74, "hydrogen_bonds_accepted": 0, "angle_from_the_leaving_atom": 175}]}, {"point": "intermediate 1", "what": "an adduct", "molecules": "Si₂CH₁₂NO₃⁺ + H₂PO₄⁻ + 3 H₂O", "free_energy_at_25_C_kJ_per_mol": {"ωB97M-V": 35.5, "PBE0-D3(BJ)": 33.5, "r²SCAN-D4": 29.6, "LC-ωPBE-D3(BJ)": 32.5, "ωB97M-V in C-PCM": 40.1}, "energy_without_thermal_terms_by_ωB97M-V_kJ_per_mol": -46.2, "centre": "Si2", "centre's_charge": 1.75, "centre's_neighbours": [{"atoms": "Si2–N5", "group": "NH₂(Si), which leaves", "length_ang": 2.017, "bond_order": 0.4, "charge": -0.93, "hydrogen_bonds_accepted": 0}, {"atoms": "Si2–C1", "group": "CH₃", "length_ang": 1.862, "bond_order": 0.8, "charge": -0.92, "angle_from_the_leaving_atom": 91}, {"atoms": "Si2–O3", "group": "OH", "length_ang": 1.665, "bond_order": 0.74, "charge": -0.91, "hydrogen_bonds_accepted": 0, "angle_from_the_leaving_atom": 86}, {"atoms": "Si2–O4", "group": "OH", "length_ang": 1.665, "bond_order": 0.71, "charge": -0.88, "hydrogen_bonds_accepted": 1, "angle_from_the_leaving_atom": 86}, {"atoms": "Si2–O13", "group": "OH₂", "length_ang": 1.882, "bond_order": 0.44, "charge": -0.73, "hydrogen_bonds_accepted": 0, "angle_from_the_leaving_atom": 175}]}, {"point": "saddle 2", "what": "Between the two ends of its descents, Si2–N5 breaks and H31 moves from O13 to O12.", "unstable_mode_per_cm": "124i", "that_mode_mostly_changes": ["Si2–N5"], "free_energy_at_25_C_kJ_per_mol": {"ωB97M-V": 36.4, "PBE0-D3(BJ)": 36.2, "r²SCAN-D4": 30.8, "LC-ωPBE-D3(BJ)": 37.5, "ωB97M-V in C-PCM": 32.8}, "energy_without_thermal_terms_by_ωB97M-V_kJ_per_mol": -36.3, "centre": "Si2", "centre's_charge": 1.77, "centre's_neighbours": [{"atoms": "Si2–N5", "group": "NH₂(Si), which leaves", "length_ang": 2.373, "bond_order": 0.21, "charge": -0.97, "hydrogen_bonds_accepted": 0}, {"atoms": "Si2–C1", "group": "CH₃", "length_ang": 1.859, "bond_order": 0.81, "charge": -0.92, "angle_from_the_leaving_atom": 83}, {"atoms": "Si2–O3", "group": "OH", "length_ang": 1.669, "bond_order": 0.73, "charge": -0.91, "hydrogen_bonds_accepted": 0, "angle_from_the_leaving_atom": 80}, {"atoms": "Si2–O4", "group": "OH", "length_ang": 1.669, "bond_order": 0.7, "charge": -0.88, "hydrogen_bonds_accepted": 1, "angle_from_the_leaving_atom": 80}, {"atoms": "Si2–O13", "group": "OH", "length_ang": 1.724, "bond_order": 0.63, "charge": -0.86, "hydrogen_bonds_accepted": 1, "angle_from_the_leaving_atom": 178}], "other_changing_bonds": [{"atoms": "O12–H31", "length_ang": 1.046, "bond_order": 0.62}, {"atoms": "O13–H31", "length_ang": 1.471, "bond_order": 0.21}]}, {"point": "the products' complex", "molecules": "SiCH₆O₃ + H₂PO₄⁻ + SiH₆N⁺ + 3 H₂O", "free_energy_at_25_C_kJ_per_mol": {"ωB97M-V": -17.5, "PBE0-D3(BJ)": -25.5, "r²SCAN-D4": -27.1, "LC-ωPBE-D3(BJ)": -18.6, "ωB97M-V in C-PCM": -13.1}, "energy_without_thermal_terms_by_ωB97M-V_kJ_per_mol": -94.1, "centre": "Si2", "centre's_charge": 1.84, "centre's_neighbours": [{"atoms": "Si2–N5", "group": "NH₃(Si), which leaves", "length_ang": 3.903, "bond_order": 0, "charge": -0.79, "hydrogen_bonds_accepted": 0}, {"atoms": "Si2–C1", "group": "CH₃", "length_ang": 1.841, "bond_order": 0.81, "charge": -0.94}, {"atoms": "Si2–O3", "group": "OH", "length_ang": 1.643, "bond_order": 0.77, "charge": -0.93, "hydrogen_bonds_accepted": 0}, {"atoms": "Si2–O4", "group": "OH", "length_ang": 1.65, "bond_order": 0.74, "charge": -0.9, "hydrogen_bonds_accepted": 1}, {"atoms": "Si2–O15", "group": "OH", "length_ang": 1.664, "bond_order": 0.71, "charge": -0.89, "hydrogen_bonds_accepted": 1}]}], "barrier": {"at_25_C_kJ_per_mol": {"ωB97M-V": 44.4, "PBE0-D3(BJ)": 44.5, "r²SCAN-D4": 40.4, "LC-ωPBE-D3(BJ)": 44.9, "ωB97M-V in C-PCM": 48.7}, "range_over_the_methods_kJ_per_mol": 8.3, "that_range_as_percent_of_ωB97M-V's_barrier": 19, "by_ωB97M-V_it_runs": "from the separate reactants to saddle 1", "its_parts_by_ωB97M-V_kJ_per_mol": {"energy_in_a_vacuum": -53.4, "the_continuum": 17.3, "zero_point_energy": 18.9, "thermal_enthalpy": -4.0, "minus_T_times_entropy": 65.7}, "the_same_rise_by_the_structures'_B3LYP-D4_kJ_per_mol": 41.8}, "rates": [{"celsius": 25, "barrier_by_ωB97M-V_kJ_per_mol": 44.4, "log10_of_the_rate_per_second_with_1_mol_per_L_of_etchant": {"ωB97M-V": 5.0, "PBE0-D3(BJ)": 5.0, "r²SCAN-D4": 5.7, "LC-ωPBE-D3(BJ)": 4.9, "ωB97M-V in C-PCM": 4.3}, "log10_of_the_dilute_rate_constant_from_the_separate_reactants_by_ωB97M-V_L_per_mol_s": 5.0}, {"celsius": 80, "barrier_by_ωB97M-V_kJ_per_mol": 56.8, "log10_of_the_rate_per_second_with_1_mol_per_L_of_etchant": {"ωB97M-V": 4.5, "PBE0-D3(BJ)": 4.5, "r²SCAN-D4": 5.1, "LC-ωPBE-D3(BJ)": 4.4, "ωB97M-V in C-PCM": 3.8}}, {"celsius": 160, "barrier_by_ωB97M-V_kJ_per_mol": 74.8, "log10_of_the_rate_per_second_with_1_mol_per_L_of_etchant": {"ωB97M-V": 3.9, "PBE0-D3(BJ)": 3.9, "r²SCAN-D4": 4.4, "LC-ωPBE-D3(BJ)": 3.9, "ωB97M-V in C-PCM": 3.4}}], "net_reaction": {"about": "That bond's reaction with the neutral reagent, between separate molecules in the continuum with no explicit water, each at 1 mol/L but for water, which is pure. Against eight measured equilibria, ωB97M-V's net reactions are 28 kJ/mol (109%) too favourable for the four in which HF replaces a borate's OH, and 6 (47%) off on average for the rest.", "smiles": "C[Si](O)(O)N[SiH3] + O >> C[Si](O)(O)O + N[SiH3]", "free_energy_at_25_C_kJ_per_mol": {"ωB97M-V": -37.6, "PBE0-D3(BJ)": -35.1, "r²SCAN-D4": -40.4, "LC-ωPBE-D3(BJ)": -33.7, "CCSD(T)": -36.2, "ωB97M-V in C-PCM": -41.1}, "energy_without_thermal_terms_by_ωB97M-V_kJ_per_mol": -25.1}, "other_saddles_or_held_points": {"about": "These are the structures' own B3LYP-D4 energies, with no thermal terms, above the reactants' complex. None is on the paths above.", "list": [{"between": ["intermediate 1", "an adduct"], "is_a_saddle": true, "energy_kJ_per_mol": 40.5, "changing_bonds_ang": ["O–H 1.15", "O–H 1.28"]}, {"between": ["the products' complex", "an adduct"], "is_a_saddle": true, "energy_kJ_per_mol": 41.4, "changing_bonds_ang": ["Si–N 2.43"]}]}, "starts_in_the_search": 10837, "series": ["Si(OH)₂R–NHSiH₃, in which what changes is the group R on the centre", "Si(CH₃)(OH)₂–NHSiH₃ with each etchant"], "structures_ang": {"the separate cluster": ["C -0.008 -0.549 2.143", "Si 0.574 -0.243 0.418", "O 1.085 1.316 0.178", "O 1.817 -1.319 0.195", "N -0.629 -0.401 -0.797", "Si -1.190 0.758 -1.954", "H 0.818 -0.447 2.865", "H -0.801 0.164 2.418", "H -0.417 -1.569 2.237", "H 1.729 1.692 0.794", "H 2.208 -1.370 -0.691", "H -1.064 -1.321 -0.870", "H -2.268 0.112 -2.743", "H -0.120 1.199 -2.888", "H -1.734 1.979 -1.305"], "the reactants' complex": ["C -0.257 1.217 4.280", "Si -0.838 0.578 2.665", "O -0.630 -1.027 2.522", "O -2.334 1.094 2.301", "N 0.243 1.300 1.344", "Si 2.053 1.049 1.365", "O -3.682 -0.487 0.642", "O -1.247 -1.929 -2.313", "P -0.577 -1.464 -0.951", "O -1.447 -1.979 0.169", "O 0.817 -2.219 -0.841", "O -0.349 0.035 -0.971", "O 1.230 0.918 -2.940", "O -0.097 -0.924 -4.468", "O 2.871 -1.053 -2.006", "H -0.278 2.318 4.289", "H -0.913 0.850 5.086", "H 0.772 0.887 4.495", "H -0.934 -1.473 1.679", "H -2.888 0.563 1.655", "H 0.038 2.307 1.262", "H 2.260 -0.407 1.438", "H 2.563 1.632 0.111", "H 2.569 1.749 2.556", "H -2.938 -1.086 0.377", "H -0.080 0.877 0.418", "H -0.828 -1.551 -3.149", "H -3.970 -0.061 -0.180", "H 1.598 -1.781 -1.308", "H 0.618 0.736 -2.177", "H 1.330 1.880 -3.002", "H -0.734 -0.542 -5.090", "H 0.393 -0.155 -4.087", "H 3.218 -1.583 -2.741", "H 2.446 -0.268 -2.428"], "saddle 1": ["C 2.032 1.324 -2.139", "Si 1.075 0.327 -0.904", "O -0.571 0.356 -0.879", "O 1.861 -0.217 0.419", "N 1.072 -1.361 -1.814", "Si -0.072 -1.549 -3.206", "O -1.808 -1.491 0.705", "O 0.787 0.039 2.811", "P -0.466 0.814 3.109", "O -0.532 1.235 4.656", "O -1.748 -0.124 2.978", "O -0.660 2.098 2.338", "O 0.893 2.334 0.174", "O -2.202 2.218 0.120", "O 0.199 -3.314 0.110", "H 2.529 0.686 -2.886", "H 1.357 2.012 -2.671", "H 2.802 1.929 -1.637", "H -1.113 1.135 -0.573", "H 1.467 -0.071 1.327", "H 0.844 -2.096 -1.103", "H 0.469 -2.620 -4.070", "H -1.381 -1.929 -2.648", "H -0.120 -0.265 -3.931", "H -1.440 -0.847 0.050", "H -2.697 -1.714 0.389", "H 2.032 -1.576 -2.110", "H -0.360 0.504 5.274", "H -1.790 -0.653 2.125", "H 1.769 2.664 0.425", "H 0.372 2.293 1.023", "H -3.065 1.791 0.227", "H -1.787 2.201 1.018", "H -0.552 -2.763 0.428", "H 0.804 -3.372 0.865"], "intermediate 1": ["C -1.995 0.325 -1.419", "Si -0.146 0.119 -1.503", "O 0.718 0.597 -2.844", "O 0.638 -0.731 -0.305", "N -0.341 -1.662 -2.429", "Si 1.092 -2.757 -2.352", "O -1.052 -2.089 1.355", "O 0.002 0.792 3.267", "P -1.260 1.301 2.628", "O -2.152 2.122 3.686", "O -2.220 0.083 2.266", "O -1.111 2.240 1.458", "O 0.179 1.783 -0.687", "O 2.678 2.295 -0.067", "O 2.091 0.349 1.708", "H -2.435 -0.486 -0.818", "H -2.307 1.283 -0.985", "H -2.422 0.248 -2.432", "H 1.003 1.522 -2.864", "H 1.179 -0.274 0.389", "H -0.612 -1.479 -3.402", "H 1.004 -3.671 -3.515", "H 2.322 -1.951 -2.442", "H 1.007 -3.526 -1.098", "H -0.381 -1.705 0.739", "H -0.540 -2.560 2.031", "H -1.151 -2.144 -2.019", "H -2.315 1.645 4.517", "H -1.753 -0.753 1.948", "H 1.136 2.045 -0.507", "H -0.342 1.960 0.181", "H 2.814 3.168 0.331", "H 2.637 1.659 0.689", "H 1.347 0.528 2.353", "H 2.689 -0.277 2.142"], "saddle 2": ["C -2.030 0.123 -1.332", "Si -0.173 0.189 -1.389", "O 0.595 0.469 -2.844", "O 0.666 -0.762 -0.304", "N -0.409 -1.938 -2.415", "Si 1.021 -2.958 -2.271", "O -0.942 -1.973 1.496", "O 0.186 1.024 3.212", "P -1.140 1.414 2.665", "O -1.948 2.196 3.783", "O -2.045 0.199 2.269", "O -1.101 2.408 1.463", "O 0.058 1.738 -0.668", "O 2.662 2.427 -0.193", "O 2.233 0.414 1.587", "H -2.446 0.002 -2.345", "H -2.374 -0.731 -0.729", "H -2.446 1.043 -0.896", "H 0.919 1.376 -2.946", "H 1.262 -0.305 0.341", "H -0.664 -1.722 -3.383", "H 2.242 -2.146 -2.455", "H 1.002 -3.611 -0.945", "H 1.016 -4.018 -3.316", "H -0.303 -1.645 0.810", "H -0.397 -2.386 2.183", "H -1.233 -2.374 -1.992", "H -2.830 2.517 3.526", "H -1.580 -0.678 1.994", "H 0.991 2.053 -0.562", "H -0.628 2.103 0.582", "H 2.671 1.767 0.540", "H 2.761 3.290 0.237", "H 1.529 0.641 2.249", "H 2.874 -0.146 2.049"], "the products' complex": ["C -4.357 0.215 0.338", "Si -2.523 0.141 0.192", "O -2.128 0.355 -1.388", "O -1.847 -1.253 0.761", "N 1.068 1.200 1.294", "Si 1.929 1.827 2.767", "O -2.142 -3.378 -0.771", "O 0.517 -0.331 -1.886", "P 1.097 -1.689 -1.239", "O 2.586 -1.753 -1.394", "O 0.817 -1.526 0.342", "O 0.264 -2.804 -1.798", "O 1.966 1.829 -1.295", "O 4.202 0.377 -1.124", "O -1.772 1.266 1.161", "H -4.671 0.090 1.386", "H -4.737 1.184 -0.025", "H -4.825 -0.581 -0.263", "H -1.202 0.142 -1.648", "H -2.065 -2.094 0.259", "H 0.030 1.325 1.327", "H 3.363 1.565 2.545", "H 1.619 3.267 2.838", "H 1.384 1.073 3.911", "H 1.390 1.645 0.403", "H -2.098 -4.237 -0.324", "H 1.054 0.495 -1.703", "H 1.203 0.182 1.134", "H -1.243 -3.241 -1.178", "H 2.887 1.447 -1.304", "H -0.151 -1.466 0.570", "H 3.657 -0.447 -1.236", "H 4.818 0.381 -1.872", "H 1.971 2.606 -1.873", "H -2.063 2.188 1.092"]}, "run_times": ["search by a learned potential (OrbMol-v2) plus a model of solvation (35 atoms): 1,213 s on 32 vCPUs (AMD EPYC).", "convergence of saddles, with the descents to their ends, by B3LYP-D4 in C-PCM water, in PySCF, 5 runs (35 atoms): 1,053 to 1,498 s each on 16 vCPUs (AMD EPYC).", "relaxation of the lowest candidates by B3LYP-D4 in C-PCM water, in PySCF, 4 runs (35 atoms): 75 to 1,035 s each on 16 vCPUs (AMD EPYC, Intel Xeon).", "vibrations by B3LYP-D4 in C-PCM water, in PySCF, 6 runs (35 atoms): 1,133 to 1,408 s each on 32 vCPUs (AMD EPYC, Intel Xeon).", "def2-TZVPD single points in PySCF, in four functionals in SMD water, and in ωB97M-V also in C-PCM and a vacuum, 8 runs (35 atoms): 949 to 1,510 s each on 8 vCPUs (AMD EPYC, Intel Xeon).", "search by a learned potential (OrbMol-v2) plus a model of solvation, 3 runs (11 to 20 atoms): 84 to 636 s each on 16 vCPUs (AMD EPYC, Intel Xeon).", "relaxation of the lowest candidates by B3LYP-D4 in C-PCM water, in PySCF, 4 runs (3 to 15 atoms): 17 to 168 s each on 4 vCPUs (AMD EPYC).", "vibrations by B3LYP-D4 in C-PCM water, in PySCF, 2 runs (15 to 20 atoms): 146 to 343 s each on 16 vCPUs (AMD EPYC, Intel Xeon).", "relaxation of the lowest candidates by B3LYP-D4 in C-PCM water, in PySCF (20 atoms): 182 s on 8 vCPUs (AMD EPYC).", "search by a learned potential (OrbMol-v2) plus a model of solvation, 2 runs (3 to 7 atoms): 10 to 22 s each on 4 vCPUs (AMD EPYC).", "vibrations by B3LYP-D4 in C-PCM water, in PySCF, 3 runs (3 to 11 atoms): 7 to 157 s each on 4 vCPUs (AMD EPYC).", "def2-TZVPD single points in PySCF, in four functionals in SMD water, and in ωB97M-V also in C-PCM and a vacuum, 5 runs (3 to 20 atoms): 18 to 464 s each on 4 vCPUs (AMD EPYC, Intel Xeon)."]}